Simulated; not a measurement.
{"formula": "La2Ir3AuAs4", "space_group": "P-4m2", "property": "plasma frequency and Fermi velocity", "method": {"name": "r²SCAN", "program": "The DFT code and BoltzTraP2 26.3.1", "known_error": "In our tests on 28 metals, its plasma frequencies missed the measured ones by 13% in the median and were mostly too high, most of all in the magnets Fe and FeSn, at 1.7 and 2.6 times the measured."}, "notes": ["BoltzTraP2 interpolated the bands from 126 irreducible k-points. The sums over the Fermi surface are at 300 K, without spin–orbit coupling. The plasma frequency is Drude's, unscreened. All electrons are taken to have one mean free path λ, which isn't calculated. Correlations that make electrons heavier are left out.", "These are the figures of the magnetic order that is given, and can change much with that order."], "caution": "The crystal's structure or ground state is in some doubt; see the notes after the results.", "values": {"plasma_frequency_eV": 3.68, "rms_fermi_velocity_1e5_m_per_s": 4.4, "resistivity_times_mean_free_path_1e-16_ohm_m2": 18.7, "lowest_plasma_frequency_eV": 2.88, "highest_plasma_frequency_eV": 4.02, "resistivity_times_mean_free_path_along_best_axis_1e-16_ohm_m2": 15.3, "resistivity_times_mean_free_path_along_worst_axis_1e-16_ohm_m2": 32.8, "spin_polarisation_of_current_percent": 10}, "structure": {"cell": {"a": 4.433, "c": 9.863}, "sites": [["La", "2g", 0, 0.5, 0.2552], ["Ir", "1a", 0, 0, 0], ["Ir", "2g", 0, 0.5, 0.6103], ["Au", "1b", 0.5, 0.5, 0], ["As", "1c", 0.5, 0.5, 0.5], ["As", "1d", 0, 0, 0.5], ["As", "2g", 0, 0.5, 0.8588]], "relaxed_in": "r²SCAN", "starting_structure": "a calculated one from the Alexandria database"}, "ground_state": {"method": "r²SCAN", "program": "dft", "energy_above_hull_meV_per_atom": 88, "magnetic_order": "ferromagnetic", "kind_of_order_is_decided_in_this_method": false}, "notes_on_the_results": {"notes": ["The plasma frequency is 4.02 eV in the ab plane and 2.88 along c, with a root mean square of 3.68.", "The resistivity times λ is 15.3 × 10⁻¹⁶ Ω m² in the ab plane and 32.8 along c, with a harmonic mean of 18.7.", "The mean plasma frequency is 2.74 eV for the majority spin and 2.46 eV for the minority spin, which add in squares. In these sums the two spins have 0.21 and 0.31 states per eV and atom, with root-mean-square velocities of 5.18 and 3.80 × 10⁵ m/s. With one relaxation time, the current's spin polarisation is 10%, in favour of the majority spin.", "The remaining notes are on the crystal's structure and ground state.", "The magnetic order is undecided, since the lowest states are too close to rank with confidence. DFT often gives a metal weak moments that the real one lacks, so this one's may not be real."]}, "run_times": {"this_property": ["r²SCAN single point with band energies, 3 runs (10 atoms, 512 k-points, spin-polarised): from 37 s (bands at 126 k-points) to 68 s (bands at 320 k-points) on 16 vCPUs, summing to 2.8 min.", "BoltzTraP2, band interpolation and Boltzmann transport, 2 runs (10 atoms, 10 bands): 8 s (50 irreducible k-points) and 8 s (126 irreducible k-points) on 4 vCPUs (AMD EPYC).", "Together these used 45 vCPU-minutes."]}}